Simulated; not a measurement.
{"formula": "Sr2TiO4", "space_group": "I4/mmm", "property": "point defect", "of": {"defect": "interstitial Ti"}, "method": {"name": "DD-RSH-CAM supercell at one k-point, with the atoms held where r²SCAN left them after a search in PBEsol, and corrected for its size", "program": "Our DFT code for the hybrid's energies, with VASP 6.6.1 for the search and the defect's orbitals, our DFT code for the band gap and the permittivities, and pydefect 0.10.1 for the correction", "known_error": "This sort of defect wasn't checked systematically, but donors' levels deeper than 0.1 eV were 0.4 eV from measured ones on average, and anion vacancies' 0.2 eV. Those checks against measurement, and any on this hybrid's levels in the notes, took its energies from VASP, and weren't repeated with our DFT code's, which are used here."}, "notes": ["Charges from +4 to +2 were calculated, in a supercell of 63 atoms whose images lie 10.4 Å apart. There, at one mean-value k-point, away from Γ, VASP relaxed six defect structures with PBEsol, and then, with r²SCAN, the best at each charge that the defect held. A relaxation stops, often at its first step in the second functional, once it is predicted to gain under 4 meV more in the first or 8 meV in the second, and that gain is counted. One that runs out of steps may have up to 50 meV left. The size correction (after Kumagai and Oba) uses a static permittivity of 19 to 80 by axis.", "Where Ti has a partly filled d or f shell, its levels are less sure, since its structures and spins are r²SCAN's, and a hybrid too can misplace such a shell.", "Each charge's spin was chosen in PBEsol, at a k-point that splits degenerate levels, so a higher one may be the true one. Only its likeliest places were calculated, so a lower one may have been missed. Only the nearest neighbours are listed, so longer bonds may be left out.", "The remaining notes are on the crystal's structure and ground state.", "The gap in r²SCAN is typically 20 to 30% too narrow, by our tests."], "caution": "Some of these results are doubtful; see the notes after them.", "structure": {"cell": {"a": 3.889, "c": 12.584}, "sites": [["Sr", "4e", 0, 0, 0.3547], ["Ti", "2a", 0, 0, 0], ["O", "4c", 0, 0.5, 0], ["O", "4e", 0, 0, 0.1579]], "relaxed_in": "r²SCAN", "starting_structure": "a measured one from the Crystallography Open Database"}, "values": {"host_band_gap_eV": 4.83, "stable_charges": null, "transition_levels": [{"charges": "+4/+3", "above_valence_band_eV": 4.35, "below_conduction_band_eV": 0.48}, {"charges": "+3/+2", "above_valence_band_eV": null, "below_conduction_band_eV": null}, {"charges": "+2/+1", "above_valence_band_eV": null, "below_conduction_band_eV": null}, {"charges": "+1/0", "above_valence_band_eV": null, "below_conduction_band_eV": null}]}, "ground_state": {"method": "r²SCAN", "program": "our DFT code", "energy_above_hull_meV_per_atom": 0, "magnetic_order": "none"}, "notes_on_the_results": {"notes": ["VASP then ran DD-RSH-CAM on three of the defect's structures and on the perfect cell, with the atoms held. Those are the states that were stable in r²SCAN or might become so, and the hybrid hasn't tested any other charge. The valence-band top is the perfect cell's highest level, moved by r²SCAN's step from its k-point to the true top, and the gap of 4.8 eV is DD-RSH-CAM's by our DFT code. DD-RSH-CAM's share of exact exchange falls from 100% at short range to 22% at long range, which is the inverse of the crystal's electronic permittivity, and is half way between at 0.3 Å. Where a band edge is made of d levels whose shell isn't full, DD-RSH-CAM's gap can be far too wide: by 1 to 3 eV in the monoxides from MnO to NiO (Liu et al., 2020, J. Phys.: Condens. Matter 32, 015502). In our tests it is 0.7 eV too wide in TiO₂, whose shell is empty, and in LiCoO₂, whose cobalt has no moment, it is 6.5 eV where HSE06 gives 4.2. Our DFT code then ran each of VASP's DD-RSH-CAM supercells again, with its own PAW files, starting from VASP's spins, and sought no other spin. The hybrid's energies and forces, the potentials for its size corrections and the perfect cell's levels are all our DFT code's. VASP's runs give only the shapes and heights of the defect's orbitals, which decide whether a state counts, and the atoms' shares of the spin.", "As the Fermi level rises through the gap, the defect's charge seems to go from +4 to +3, then +2, then +1, then 0. (+4/+3) lies 4.35 eV above the valence-band top and 0.48 eV below the conduction-band bottom. (+3/+2) isn't settled: at a charge of +2, a further electron may well be held like the one before it, but this method can't show by how much. (+2/+1) isn't settled: at a charge of +2, a further electron may well be held like the one before it, but this method can't show by how much. (+1/0) isn't settled: at a charge of +1, a further electron may well be held like the one before it, but this method can't show by how much. It isn't known whether the defect can turn negative.", "Counting from the valence-band top, the study from r²SCAN's energies, in HSE06's gap of 3.5 eV, has (+4/+3) shallow, about 0.058 eV from the conduction-band bottom by a hydrogen-like model; (+3/+2) not settled; (+2/+1) not settled; (+1/0) not settled. Not all of that study's levels are settled. That study's figures are by VASP.", "At a charge of +4, it has 4 O at 1.83 Å. At a charge of +3, with one unpaired electron and 97% of the atoms' spin on one Ti, it has 4 O at 1.94 Å.", "At a charge of +4, DD-RSH-CAM leaves a force of 1.4 eV/Å, net of any in the perfect cell, on an atom, so that state might gain up to some tenths of an eV by relaxing.", "The remaining notes are on the crystal's structure and ground state.", "Learned potentials relaxed some other structures of this formula and put them higher, and DFT didn't calculate them, so one may still be lower."]}, "run_times": {"this_property": ["Our DFT code, r²SCAN DFPT permittivity and Born charges with their ground state (7 atoms, 147 k-points, further k-points of its own for the field's response): 12 s on 4 vCPUs (Intel Xeon 6975P-C).", "Our DFT code, RPA@r²SCAN dielectric matrix at one q-point with its ground state (7 atoms, 9 k-points, 854 empty bands, 150 eV screening cutoff): 9 s on 4 vCPUs (AMD EPYC).", "Our DFT code, DD-RSH-CAM single point (7 atoms, 147 k-points): 16 s on 16 vCPUs (AMD EPYC).", "Our DFT code, DD-RSH-CAM's screened stand-in single point with band energies (7 atoms, 147 k-points, bands at 4 k-points): 43 s on 16 vCPUs (AMD EPYC).", "Our DFT code, r²SCAN single point (7 atoms, 100 k-points): 4 s on 4 vCPUs (Intel Xeon 6975P-C).", "Our DFT code, HSE06 single point with band energies (7 atoms, 147 k-points, bands at 4 k-points): 29 s on 16 vCPUs (AMD EPYC).", "Our DFT code, r²SCAN single point with band energies (7 atoms, 243 k-points, bands at 4 k-points): 5 s on 4 vCPUs (AMD EPYC).", "Our DFT code, r²SCAN DFPT Γ-point phonons, permittivity and Born charges with their ground state (7 atoms, 147 k-points, further k-points of its own for the field's response): 22 s on 4 vCPUs (Intel Xeon 6975P-C).", "pydefect, finite-size charge corrections, 17 runs: 2 to 4 s each on 4 vCPUs (AMD EPYC), summing to 47 s.", "Our DFT code, DD-RSH-CAM single point of a supercell, 4 runs (1 k-point): from 5.2 min (64 atoms) to 21 min (64 atoms, spin-polarised) on 4 vCPUs (Intel Xeon), summing to 49 min.", "Its runs, timed or not, include those on the perfect crystal, and the semilocal search for the defect's structures."]}}